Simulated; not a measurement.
{"formula": "Y3InAl", "space_group": "Cmcm", "property": "plasma frequency and Fermi velocity", "method": {"name": "r²SCAN", "program": "The DFT code and BoltzTraP2 26.3.1", "known_error": "In our tests on 28 metals, its plasma frequencies missed the measured ones by 13% in the median and were mostly too high, most of all in the magnets Fe and FeSn, at 1.7 and 2.6 times the measured."}, "notes": ["BoltzTraP2 interpolated the bands from 2518 irreducible k-points. The sums over the Fermi surface are at 300 K, without spin–orbit coupling. The plasma frequency is Drude's, unscreened. All electrons are taken to have one mean free path λ, which isn't calculated. Correlations that make electrons heavier are left out.", "These are the figures of the magnetic order that is given, and can change much with that order."], "caution": "The crystal's structure or ground state is in some doubt; see the notes after the results.", "structure": {"cell": {"a": 4.926, "b": 22.077, "c": 4.926}, "sites": [["Y", "4c", 0, 0.0626, 0.25], ["Y", "4c", 0, 0.25, 0.25], ["Y", "4c", 0, 0.4373, 0.25], ["In", "4c", 0, 0.6556, 0.25], ["Al", "4c", 0, 0.8444, 0.25]], "relaxed_in": "r²SCAN", "starting_structure": "a calculated one from the Alexandria database"}, "values": {"plasma_frequency_eV": 2.65, "rms_fermi_velocity_1e5_m_per_s": 3.62, "resistivity_times_mean_free_path_1e-16_ohm_m2": 27.2, "lowest_plasma_frequency_eV": 1.68, "highest_plasma_frequency_eV": 3.02, "resistivity_times_mean_free_path_along_best_axis_1e-16_ohm_m2": 21.5, "resistivity_times_mean_free_path_along_worst_axis_1e-16_ohm_m2": 56.1, "spin_polarisation_of_current_percent": -7}, "ground_state": {"method": "r²SCAN", "program": "dft", "energy_above_hull_meV_per_atom": 99, "magnetic_order": "ferromagnetic", "kind_of_order_is_decided_in_this_method": false}, "notes_on_the_results": {"notes": ["The plasma frequency is 3.02 eV along a, 3.02 along c and 1.68 along b, with a root mean square of 2.65.", "The resistivity times λ is 21.5 × 10⁻¹⁶ Ω m² along c, 21.8 along a and 56.1 along b, with a harmonic mean of 27.2.", "The mean plasma frequency is 1.81 eV for the majority spin and 1.94 eV for the minority spin, which add in squares. In these sums the two spins have 0.29 and 0.26 states per eV and atom, with root-mean-square velocities of 3.41 and 3.84 × 10⁵ m/s. With one relaxation time, the current's spin polarisation is 7%, in favour of the minority spin.", "The remaining notes are on the crystal's structure and ground state.", "Started from a learned potential's guess instead, DFT relaxes the crystal into another form, with space group Cmcm and 26.80 Å³ per atom, which is 14 meV per atom lower, and which the energy above the hull doesn't count.", "The magnetic order is undecided, since the lowest states are too close to rank with confidence. DFT often gives a metal weak moments that the real one lacks, so this one's may not be real."]}, "run_times": {"this_property": ["r²SCAN single point with band energies, 11 runs (10 atoms, 360 k-points, spin-polarised): from 25 s (bands at 65 k-points) to 1.9 min (bands at 320 k-points) on 16 vCPUs, summing to 9.1 min.", "BoltzTraP2, band interpolation and Boltzmann transport, 5 runs (10 atoms): from 4 s (14 bands, 65 irreducible k-points) to 37 s (15 bands, 2,518 irreducible k-points) on 4 vCPUs (AMD EPYC), summing to 57 s.", "Together these used 2.5 vCPU-hours."]}}